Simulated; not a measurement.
{"material": "amorphous SiO₂/largely crystalline HfO₂ with an oxide layer of 75% Tc and 25% Be", "family": "dipole layers between amorphous silica and largely crystalline hafnia", "design": {"dopant": "Be", "codopant": "Tc", "share": 75}, "added_cations_1e14_per_cm2": {"Be": 1.81, "Tc": 5.44}, "method": "Learned potentials made this structure. NEP89 quenched the two films, and PET-MAD relaxed them, and then, with every mass set to 25 u, melted the middle of the stack at 5000 K, held it at 3200 K for 4.5 ps, cooled it to 1400 K in 9 ps and then to 100 K, and relaxed it. r²SCAN at 500 eV (PAW, Γ point, dipole correction) then relaxed it for up to 12 steps, towards 0.12 eV/Å. Atoms tagged 0 stayed where the potentials put them, and those tagged 2 moved as one body. The undoped stacks' and crystalline oxides' values were calculated beforehand in the DFT code, with the same PAW files. A threshold shift is the vacuum step of a blank, which is the same stack with a layer of HfO₂, less this stack's. In trials with Tc alone, no chain of bonds joined the silica to the hafnia in 8 of 11 cells. The shift of such a cell is that of two separate faces with the oxide between them, and not of a bonded gate stack.", "check_against_measurements": "This method missed its check: for six elements, differences between mean shifts were 0.32 V off, where 0.25 was allowed and predicting no change gives 0.44. That supports a large change's direction, and not its size. The other quantities are unchecked. No measured shift was compared for Be. No measured shift was compared for Tc.", "limits": "There is no silicon channel, gate metal or fixed charge, and the layer was put at the interface by hand. The potentials have no explicit long-range electrostatics. PET-MAD's energies favour large dipoles more than r²SCAN's do, so it probably exaggerates differences between layers. The slab's free faces can set its gap. The melt's height is fixed by an assumed volume for each oxide, which the added thickness mostly repeats.", "note": "This is one small glass. Its step scatters from glass to glass by 0.6 to 1.2 V, depending on the layer, so only the mean of many is a prediction. A state's shares are as the DFT code divides it among the atoms, and another division would give other shares.", "zero_of_the_shifts": "The blank only adds HfO₂ to HfO₂, which should shift nothing, yet its vacuum step lies 0.26 ± 0.05 V from that of the stack with no layer, for an unknown cause. So the zero of these shifts is unsure by about that much, and those from the blank were mostly more negative than the measured ones.", "r2SCAN": {"vacuum_step_hafnia_less_silica_eV": -0.17, "slab_gap_eV": 0.414, "highest_filled_state_shares": {"O": 0.94, "Si": 0.0, "Hf": 0.05, "Tc": 0.01, "Be": 0.0}, "lowest_empty_state_shares": {"O": 0.5, "Si": 0.0, "Hf": 0.04, "Tc": 0.46, "Be": 0.0}, "threshold_shift_V": -1.374, "largest_force_left_eV_per_angstrom": 0.1, "dopants": {"Be": {"effective_coordination_number": 2.69, "oxygen_bond_angstrom": 1.517, "share_of_its_oxygens_on_Si": 0.67, "share_of_its_oxygens_on_Hf": 0.33}, "Tc": {"effective_coordination_number": 4.03, "oxygen_bond_angstrom": 1.725, "share_of_its_oxygens_on_Si": 0.08, "share_of_its_oxygens_on_Hf": 0.52}}, "Si_O_Si_bridges": 43, "oxygens_on_one_Si": 10, "O_O_bonds": 0}, "structure_from_the_learned_potentials": {"cell_angstrom": [10.5, 10.5, 31.0], "elements": "O Si Si Si O O O Si O O O O O O O Si O O Si Si O O Si O O Si O O Si O Si O Si O Si O O O Si O O O O O Si Si O O O Si O O O O Si O O Si O O O O O Si O Si O Si Si Si O O O O O Hf O Hf O O Hf Hf Hf Hf Hf O O O Hf O O O O Hf O Hf O O O O O O O O O O O O O Hf O Hf Hf O Hf Hf O O O O Hf Hf O O O Hf O O Hf O Hf Hf Hf O O O Hf O O O O Hf O O O O O O Tc O Tc O O O Be Tc O O O O O O Tc Tc Be O O O O Tc O O O O O", "tags": "1110101001101010110001001000111010000111111011110110101010000101001110101111211111112121212222212212122212221221222111112111222111222211221221211111111111111111111111111111111", "positions_angstrom": [[10.43, 7.906, 13.344], [6.431, 9.609, 10.272], [0.989, 7.265, 12.278], [6.634, 8.382, 7.339], [5.385, 1.282, 12.511], [3.826, 2.789, 8.654], [7.67, 10.339, 11.056], [9.465, 2.589, 8.106], [0.504, 2.255, 7.642], [6.162, 8.282, 11.171], [0.527, 7.665, 10.742], [0.215, 10.23, 7.6], [3.857, 9.362, 14.306], [9.564, 5.928, 5.919], [5.186, 0.151, 10.198], [0.152, 10.073, 5.964], [7.859, 7.078, 12.879], [6.549, 3.189, 11.022], [8.408, 1.641, 5.67], [4.251, 2.934, 7.114], [5.741, 6.997, 7.34], [3.267, 10.255, 11.901], [5.97, 5.375, 7.261], [7.142, 5.053, 6.198], [6.654, 5.708, 11.161], [5.689, 0.572, 5.932], [8.088, 7.968, 6.795], [10.138, 7.206, 8.229], [0.061, 1.836, 10.697], [1.113, 5.625, 12.269], [6.054, 4.563, 10.267], [8.391, 1.663, 7.304], [3.404, 3.462, 10.047], [6.766, 9.087, 8.781], [2.854, 0.858, 5.977], [1.548, 0.157, 5.305], [4.211, 0.313, 5.262], [1.232, 1.105, 9.818], [9.936, 6.9, 9.806], [1.375, 2.329, 22.208], [4.457, 4.616, 10.424], [10.044, 0.686, 11.661], [2.005, 4.25, 10.029], [4.683, 4.481, 6.814], [7.303, 7.137, 11.394], [2.729, 9.418, 13.191], [1.373, 10.107, 13.68], [9.366, 2.287, 9.681], [3.076, 2.492, 6.052], [6.498, 2.452, 12.459], [10.126, 5.308, 10.14], [6.43, 4.784, 8.697], [8.456, 7.364, 10.264], [9.149, 4.119, 7.71], [8.948, 6.582, 17.443], [2.651, 0.53, 7.588], [2.429, 7.904, 12.603], [9.586, 7.378, 6.696], [9.504, 0.503, 5.271], [8.792, 3.213, 5.271], [6.974, 1.133, 5.081], [3.496, 2.214, 11.063], [6.045, 9.573, 6.426], [4.287, 0.837, 11.38], [5.433, 1.809, 6.968], [8.686, 4.574, 6.216], [0.392, 3.138, 11.597], [8.58, 0.422, 12.258], [0.785, 4.613, 11.042], [1.196, 0.878, 8.221], [7.925, 1.799, 12.81], [10.424, 8.464, 5.799], [8.458, 2.558, 22.319], [2.412, 10.182, 19.807], [1.546, 4.778, 21.64], [10.177, 4.09, 21.728], [10.172, 1.193, 24.104], [3.282, 3.817, 21.709], [4.832, 7.711, 22.278], [9.888, 2.788, 20.138], [8.445, 3.903, 18.988], [6.496, 8.916, 21.803], [8.559, 1.267, 20.775], [4.298, 10.134, 18.921], [6.672, 4.972, 25.492], [8.242, 7.834, 22.134], [4.923, 8.924, 25.857], [8.402, 5.096, 22.071], [4.923, 7.556, 24.386], [5.077, 6.259, 17.954], [3.167, 3.722, 23.907], [6.671, 6.44, 24.098], [10.175, 3.721, 23.91], [10.171, 4.97, 25.495], [3.17, 1.192, 24.101], [8.293, 8.22, 14.385], [4.919, 3.675, 25.857], [1.424, 8.921, 25.858], [0.764, 1.492, 15.724], [10.171, 6.44, 24.102], [6.91, 5.09, 20.033], [1.424, 3.674, 25.869], [1.421, 0.863, 25.919], [8.421, 0.867, 25.918], [0.317, 0.993, 18.356], [8.418, 6.119, 25.916], [6.679, 3.719, 23.909], [4.923, 0.865, 25.911], [4.906, 9.816, 20.725], [4.922, 2.306, 24.386], [6.679, 8.969, 23.903], [4.984, 6.263, 20.23], [1.421, 7.555, 24.384], [1.42, 6.117, 25.916], [8.422, 7.558, 24.384], [8.294, 6.63, 20.564], [8.891, 7.481, 18.755], [1.036, 9.412, 16.687], [2.617, 6.122, 16.609], [1.549, 7.677, 22.265], [10.172, 10.218, 25.49], [3.069, 8.586, 21.646], [2.033, 3.639, 17.491], [2.991, 0.943, 17.468], [3.173, 6.441, 24.102], [6.674, 10.221, 25.488], [10.174, 8.97, 23.902], [6.074, 9.744, 17.673], [3.75, 2.856, 18.475], [7.238, 2.63, 20.053], [1.421, 2.308, 24.393], [8.424, 2.31, 24.391], [3.171, 10.217, 25.488], [8.427, 3.675, 25.868], [4.762, 3.439, 16.586], [9.65, 5.198, 19.913], [3.17, 4.97, 25.493], [6.675, 1.192, 24.099], [7.406, 0.102, 21.708], [4.923, 6.118, 25.919], [8.425, 8.924, 25.86], [6.653, 3.806, 21.799], [3.171, 8.969, 23.902], [2.379, 0.053, 22.185], [6.043, 3.376, 13.788], [2.584, 2.287, 20.105], [0.07, 5.951, 17.288], [10.471, 0.293, 21.0], [1.564, 0.926, 20.953], [3.667, 8.635, 17.38], [1.271, 0.545, 17.021], [7.428, 1.795, 17.271], [9.026, 9.956, 13.491], [5.415, 1.071, 15.397], [0.076, 9.467, 13.46], [4.904, 2.618, 15.041], [8.053, 5.247, 17.557], [4.808, 7.12, 15.305], [8.392, 10.466, 19.042], [0.749, 4.347, 15.066], [9.813, 3.389, 17.223], [4.935, 5.107, 21.886], [0.638, 4.363, 16.727], [7.585, 0.121, 17.523], [5.11, 8.661, 14.606], [6.555, 8.916, 14.615], [5.003, 1.458, 18.893], [3.358, 2.539, 14.419], [3.516, 7.519, 19.953], [4.021, 7.035, 16.837], [4.004, 4.388, 19.686], [6.513, 7.616, 20.192], [8.554, 9.982, 16.287], [4.964, 2.603, 22.218], [8.742, 7.25, 16.013]]}, "structure_after_r2SCAN": {"cell_angstrom": [10.5, 10.5, 31.0], "elements": "O Si Si Si O O O Si O O O O O O O Si O O Si Si O O Si O O Si O O Si O Si O Si O Si O O O Si O O O O O Si Si O O O Si O O O O Si O O Si O O O O O Si O Si O Si Si Si O O O O O Hf O Hf O O Hf Hf Hf Hf Hf O O O Hf O O O O Hf O Hf O O O O O O O O O O O O O Hf O Hf Hf O Hf Hf O O O O Hf Hf O O O Hf O O Hf O Hf Hf Hf O O O Hf O O O O Hf O O O O O O Tc O Tc O O O Be Tc O O O O O O Tc Tc Be O O O O Tc O O O O O", "tags": "1110101001101010110001001000111010000111111011110110101010000101001110101111211111112121212222212212122212221221222111112111222111222211221221211111111111111111111111111111111", "positions_angstrom": [[10.457, 7.797, 13.434], [6.418, 9.536, 10.281], [0.963, 7.186, 12.302], [6.634, 8.382, 7.339], [5.393, 1.228, 12.512], [3.826, 2.789, 8.654], [7.649, 10.217, 11.108], [9.465, 2.589, 8.106], [0.504, 2.255, 7.642], [6.122, 8.178, 11.124], [0.44, 7.622, 10.795], [0.215, 10.23, 7.6], [3.818, 9.224, 14.323], [9.564, 5.928, 5.919], [5.205, 0.109, 10.19], [0.152, 10.073, 5.964], [7.903, 7.077, 12.835], [6.564, 3.112, 10.998], [8.408, 1.641, 5.67], [4.251, 2.934, 7.114], [5.741, 6.997, 7.34], [3.344, 10.142, 11.894], [5.97, 5.375, 7.261], [7.142, 5.053, 6.198], [6.67, 5.61, 11.219], [5.689, 0.572, 5.932], [8.088, 7.968, 6.795], [10.138, 7.206, 8.229], [0.032, 1.784, 10.693], [1.077, 5.553, 12.27], [6.069, 4.509, 10.268], [8.391, 1.663, 7.304], [3.413, 3.409, 10.067], [6.766, 9.087, 8.781], [2.854, 0.858, 5.977], [1.548, 0.157, 5.305], [4.211, 0.313, 5.262], [1.224, 1.085, 9.818], [9.914, 6.85, 9.795], [1.294, 1.718, 22.176], [4.475, 4.552, 10.456], [10.016, 0.609, 11.621], [2.015, 4.191, 10.067], [4.683, 4.481, 6.814], [7.292, 7.066, 11.372], [2.74, 9.312, 13.153], [1.373, 10.033, 13.547], [9.352, 2.261, 9.673], [3.076, 2.492, 6.052], [6.52, 2.385, 12.44], [10.147, 5.259, 10.103], [6.43, 4.784, 8.697], [8.403, 7.257, 10.199], [9.149, 4.119, 7.71], [8.843, 6.249, 17.414], [2.651, 0.53, 7.588], [2.425, 7.805, 12.563], [9.586, 7.378, 6.696], [9.504, 0.503, 5.271], [8.792, 3.213, 5.271], [6.974, 1.133, 5.081], [3.504, 2.14, 11.058], [6.045, 9.573, 6.426], [4.305, 0.771, 11.374], [5.433, 1.809, 6.968], [8.686, 4.574, 6.216], [0.355, 3.084, 11.595], [8.584, 0.324, 12.271], [0.768, 4.551, 11.04], [1.196, 0.878, 8.221], [7.932, 1.712, 12.81], [10.424, 8.464, 5.799], [8.493, 2.005, 22.315], [2.398, 9.986, 19.541], [1.518, 4.198, 21.725], [10.136, 3.572, 21.726], [10.148, 0.609, 24.1], [3.317, 3.331, 21.743], [4.825, 7.147, 22.239], [9.881, 2.303, 20.069], [8.414, 3.445, 18.951], [6.486, 8.4, 21.812], [8.609, 0.777, 20.776], [4.363, 9.877, 18.93], [6.648, 4.388, 25.488], [8.196, 7.299, 22.136], [4.899, 8.34, 25.853], [8.365, 4.558, 22.059], [4.899, 6.972, 24.382], [5.036, 5.939, 17.954], [3.143, 3.138, 23.902], [6.648, 5.856, 24.094], [10.151, 3.138, 23.905], [10.147, 4.387, 25.491], [3.146, 0.609, 24.097], [8.283, 8.117, 14.429], [4.895, 3.091, 25.853], [1.4, 8.337, 25.854], [0.832, 1.381, 15.509], [10.147, 5.857, 24.098], [6.89, 4.605, 20.011], [1.4, 3.09, 25.865], [1.397, 0.28, 25.915], [8.398, 0.283, 25.914], [0.245, 0.648, 18.038], [8.394, 5.535, 25.912], [6.655, 3.136, 23.905], [4.899, 0.281, 25.907], [4.818, 9.306, 20.685], [4.898, 1.722, 24.381], [6.655, 8.385, 23.899], [4.966, 5.815, 20.287], [1.397, 6.972, 24.379], [1.396, 5.534, 25.912], [8.398, 6.974, 24.38], [8.277, 6.146, 20.533], [8.867, 7.078, 18.77], [1.124, 9.222, 16.278], [2.615, 5.951, 16.554], [1.501, 7.085, 22.268], [10.148, 9.634, 25.485], [3.029, 7.994, 21.695], [2.01, 3.496, 17.455], [2.969, 0.77, 17.28], [3.149, 5.858, 24.098], [6.65, 9.637, 25.484], [10.15, 8.386, 23.898], [6.096, 9.613, 17.562], [3.642, 2.56, 18.462], [7.271, 2.138, 20.074], [1.397, 1.725, 24.389], [8.4, 1.726, 24.386], [3.147, 9.633, 25.484], [8.403, 3.092, 25.863], [4.749, 3.224, 16.536], [9.633, 4.716, 19.9], [3.147, 4.386, 25.489], [6.651, 0.608, 24.094], [7.348, -0.422, 21.525], [4.899, 5.534, 25.915], [8.401, 8.34, 25.855], [6.647, 3.288, 21.792], [3.147, 8.385, 23.897], [2.452, -0.482, 22.023], [6.045, 3.29, 13.789], [2.562, 1.948, 20.117], [-0.017, 5.681, 17.155], [10.508, -0.25, 20.806], [1.586, 0.45, 20.877], [3.678, 8.381, 17.521], [1.293, 0.334, 16.747], [7.536, 1.625, 17.358], [9.043, 9.855, 13.492], [5.564, 0.914, 15.347], [0.078, 9.362, 13.476], [4.938, 2.419, 15.003], [8.03, 4.863, 17.553], [4.866, 7.032, 15.392], [8.438, 10.074, 18.926], [0.765, 4.119, 14.972], [9.8, 3.112, 17.093], [4.959, 4.582, 21.913], [0.601, 4.111, 16.626], [7.639, -0.079, 17.458], [5.088, 8.538, 14.621], [6.533, 8.808, 14.542], [4.964, 1.217, 18.879], [3.409, 2.237, 14.371], [3.4, 6.933, 20.02], [4.025, 6.813, 16.879], [3.986, 4.017, 19.695], [6.502, 7.157, 20.168], [8.557, 9.803, 16.166], [4.932, 2.066, 22.193], [8.531, 7.006, 16.044]]}, "run_times": ["melt and quench of 2 cells with the learned potential PET-MAD, 64 runs (175 atoms): 2,237 to 7,540 s each on 4 vCPUs (AMD EPYC, Intel Xeon).", "r²SCAN relaxation, 126 runs (175 atoms): 213 to 1,659 s each on 16 vCPUs (AMD EPYC, Intel Xeon).", "HSE06 single point, 3 runs (175 atoms): 982 to 1,616 s each on 16 vCPUs (AMD EPYC, Intel Xeon)."]}